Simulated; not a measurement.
{"formula": "C22F14", "space_group": "P2_1/c", "property": "Bader charges", "method": {"name": "r²SCAN+rVV10, with Bader's analysis of the density", "program": "our DFT code", "known_error": "In our tests on over 100 crystals, our DFT code's and VASP's mean charges of an element differed by 0.01 e in the median, and by about 0.3 e at most, in perchlorates, where our DFT code's match a calculation with all the electrons."}, "notes": ["Sites are numbered by element in the order of the structure's list, and are given only where an element's atoms differ by 0.05 e or more.", "A Bader charge is not an oxidation state: in a salt it's usually smaller, and in an alloy it also counts how the atoms share the space.", "Our own script averages the atoms' charges, and gives any maximum of the density on a bond between two like atoms of a non-metal or metalloid to those atoms."], "caution": "The crystal's structure or ground state is in some doubt; see the notes after the results.", "structure": {"cell": {"a": 15.327, "b": 4.335, "c": 11.312, "beta": 91.69}, "sites": [["C", "4e", 0.015, 0.2237, 0.086], ["C", "4e", 0.0702, 0.6163, 0.4327], ["C", "4e", 0.086, 0.1166, 0.0229], ["C", "4e", 0.1418, 0.7219, 0.3691], ["C", "4e", 0.1719, 0.2239, 0.0412], ["C", "4e", 0.2262, 0.6128, 0.3872], ["C", "4e", 0.242, 0.1194, 0.9776], ["C", "4e", 0.2981, 0.7179, 0.3218], ["C", "4e", 0.3285, 0.2333, 0.9947], ["C", "4e", 0.3798, 0.6007, 0.3411], ["C", "4e", 0.3948, 0.1302, 0.9274], ["F", "4e", 0.0294, 0.0601, 0.6683], ["F", "4e", 0.1279, 0.5613, 0.7867], ["F", "4e", 0.1869, 0.0598, 0.6235], ["F", "4e", 0.288, 0.5628, 0.7397], ["F", "4e", 0.3469, 0.0491, 0.575], ["F", "4e", 0.4465, 0.702, 0.2805], ["F", "4e", 0.4743, 0.2481, 0.9399]], "relaxed_in": "r²SCAN+rVV10", "starting_structure": "a measured one from the Crystallography Open Database"}, "values": {"mean_charges_e": {"C": 0.42, "F": -0.66}, "charges_of_unlike_sites_e": {"C1": 0.59, "C2": 0.08, "C3": 0.08, "C4": 0.59, "C5": 0.59, "C6": 0.08, "C7": 0.08, "C8": 0.63, "C9": 0.63, "C10": 0.66, "C11": 0.65}, "mean_basin_volumes_Å3": {"C": 8.1, "F": 13.8}}, "ground_state": {"method": "r²SCAN+rVV10", "program": "our DFT code", "energy_above_hull_meV_per_atom": 304, "magnetic_order": "none"}, "notes_on_the_results": {"notes": ["The remaining notes are on the crystal's structure and ground state.", "Its volume ends 6% smaller than in the measured structure from which it began. The calculation leaves out thermal and zero-point expansion.", "In r²SCAN+rVV10, a gap as narrow as this crystal's is often half the real one, or less."]}, "run_times": {"this_property": ["Our DFT code, r²SCAN+rVV10 single point with Bader charges (72 atoms, 60 k-points): 56 s on 16 vCPUs (Intel Xeon)."]}}